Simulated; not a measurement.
{"formula": "La2S3", "space_group": "Pnma", "property": "point defect", "of": {"defect": "Mg on La's site", "site": ["La", "4c", 0.2645, 0.25, 0.9558]}, "method": {"name": "HSE06 supercell at one k-point, with the atoms held where r²SCAN+rVV10 left them after a search in PBEsol, and corrected for its size", "program": "VASP 6.6.1, with our DFT code for the band gap and the permittivities, and pydefect 0.10.1 for the correction", "known_error": "Only two deep acceptors' levels were checked, which were 0.06 and 0.13 eV deeper than measured; it binds localised holes less deeply than our study in r²SCAN, by up to 2 eV in the widest gaps."}, "notes": ["Charges from +1 to −1 were calculated, in a supercell of 80 atoms whose images lie 11.2 Å apart. There, at one mean-value k-point, away from Γ, VASP relaxed twelve defect structures with PBEsol, and then, with r²SCAN+rVV10, the best at each charge that the defect held. A relaxation stops, often at its first step in the second functional, once it is predicted to gain under 4 meV more in the first or 8 meV in the second, and that gain is counted. One that runs out of steps may have up to 50 meV left. The size correction (after Kumagai and Oba) uses a static permittivity of 18 to 20 by axis. Of two sites it is on the one that is lowest at a charge of −1, by 0.24 eV in PBEsol. Its other charges were started only there, and on another site its levels may differ.", "This Mg has no valence electron left to give once the defect's charge is −1, so at +1 the further holes are on the host's atoms. Only the nearest neighbours are listed, so longer bonds may be left out.", "The remaining notes are on the crystal's structure and ground state.", "The gap in r²SCAN+rVV10 is typically 20 to 30% too narrow, by our tests."], "caution": "Some of these results are doubtful; see the notes after them.", "values": {"host_band_gap_eV": 1.73, "stable_charges": [1, -1], "transition_levels": [{"charges": "+1/-1", "above_valence_band_eV": 0.87, "below_conduction_band_eV": 0.86}]}, "structure": {"cell": {"a": 7.587, "b": 4.15, "c": 15.844}, "sites": [["La", "4c", 0.145, 0.25, 0.2045], ["La", "4c", 0.2645, 0.25, 0.9558], ["S", "4c", 0.0103, 0.25, 0.3903], ["S", "4c", 0.1462, 0.25, 0.7802], ["S", "4c", 0.3714, 0.25, 0.567]], "relaxed_in": "r²SCAN+rVV10", "starting_structure": "a measured one from the Crystallography Open Database"}, "ground_state": {"method": "r²SCAN+rVV10", "program": "our DFT code", "energy_above_hull_meV_per_atom": 0, "magnetic_order": "none"}, "notes_on_the_results": {"notes": ["VASP then ran HSE06 on four of the defect's structures and on the perfect cell, with the atoms held. Those are the states that were stable in r²SCAN or might become so, and the hybrid hasn't tested any other charge. The valence-band top is the perfect cell's highest level, moved by r²SCAN's step from its k-point to the true top, and the gap of 1.7 eV is HSE06's by our DFT code.", "As the Fermi level rises through the gap, the defect's charge goes from +1 to −1. (+1/−1) lies 0.87 eV above the valence-band top and 0.86 eV below the conduction-band bottom. It takes more than one electron at once (negative U), and there the charge 0 lies 0.20 eV higher.", "Counting from the valence-band top, the study from r²SCAN+rVV10's energies, in the same gap, has (+1/0) at 0.61 eV; (0/−1) at 0.76 eV. That study's energy at a charge of 0 isn't plain r²SCAN's, whose self-interaction tends to spread a carrier. The trapped hole's energy is taken from its orbital, as calculated in the same structure without that carrier.", "At a charge of −1, it has 6 S at 2.56 to 3.04 Å, where La had 7 S at 2.88 to 3.07 Å (of which 1 S is now 3.79 Å away), and lies 0.5 Å off the site. At a charge of +1, it has 5 S at 2.45 to 2.63 Å, where La had 7 S at 2.88 to 3.07 Å (of which 2 S are now 3.36 to 3.96 Å away), and lies 0.8 Å off the site, and one S atom has moved 1.8 Å towards the defect's site, and two S have formed a bond of 2.12 Å.", "With self-interaction taken out, the study in r²SCAN traps a hole 0.76 eV from the valence-band top, at a charge of 0. Methods can differ by half an eV or more on such a carrier, even on one structure.", "Much of the conduction-band bottom lies on La, whose 4f levels r²SCAN+rVV10 misplaces, so the defect's levels are less sure than usual.", "The remaining notes are on the crystal's structure and ground state.", "Learned potentials relaxed some other structures of this formula and put them higher, and DFT didn't calculate them, so one may still be lower."]}, "run_times": {"this_property": ["Our DFT code, r²SCAN single point, 2 runs (20 atoms): 29 s (24 k-points) and 52 s (80 k-points) on 4 vCPUs (AMD EPYC).", "Our DFT code, r²SCAN single point with band energies (20 atoms, 24 k-points, bands at 44 k-points): 15 s on 16 vCPUs (AMD EPYC).", "Our DFT code, r²SCAN single point with band energies (20 atoms, 24 k-points, bands at 4 k-points): 21 s on 4 vCPUs (AMD EPYC).", "Our DFT code, HSE06 single point with band energies (20 atoms, 30 k-points, bands at 1 k-point): 2.1 min on 32 vCPUs (AMD EPYC).", "Our DFT code, r²SCAN single point with band energies (20 atoms, 40 k-points, bands at 4 k-points): 22 s on 4 vCPUs (AMD EPYC).", "Our DFT code, r²SCAN DFPT Γ-point phonons, permittivity and Born charges with their ground state (20 atoms, 40 k-points, further k-points of its own for the field's response): 1.7 min on 16 vCPUs (AMD EPYC).", "pydefect, finite-size charge corrections, 24 runs: 2 to 3 s each on 4 vCPUs, summing to 54 s.", "Its runs, timed or not, include those on the perfect crystal, and the semilocal search for the defect's structures."]}}